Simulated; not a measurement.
{"formula": "NaB15", "space_group": "Imma", "property": "relaxed structure and ground state", "method": {"name": "PBE0", "program": "dft", "in_general": "The crystal is relaxed with density functional theory in a plane-wave PAW code, using PBE0, a hybrid functional with a quarter of exact exchange, with spin. DFT starts from a learned potential's guess (PET-MAD or PET-OMat) where that lies near the starting structure, and from the starting structure too where the guess goes far. A few collinear magnetic orders are tried wherever a moment survives, and the relaxation keeps the starting symmetry unless such an order lowers it. All this is at 0 K, for perfectly ordered crystals, without zero-point energy, spin–orbit coupling, a Hubbard U or long-range dispersion forces. Here r²SCAN relaxes each crystal first and searches its magnetic orders. PBE0 then relaxes it again on a coarser k-mesh, and its energy is corrected to the usual mesh by the change that r²SCAN shows between the two. In HSE06, where we tested it, that leaves an error of about 2 meV per atom in an insulator, and up to 20 in a metal. Where both functionals give a crystal no moments and a gap of over 0.15 eV, and r²SCAN shows that the coarser mesh displaces its structure, that is corrected in the same way."}, "caution": "Some of these results are doubtful; see the notes after them.", "structure": {"cell": {"a": 5.827, "b": 10.244, "c": 8.389}, "sites": [["Na", "4e", 0, 0.25, 0.1616], ["B", "4e", 0, 0.25, 0.7547], ["B", "8h", 0, 0.1017, 0.6517], ["B", "8h", 0, 0.1449, 0.8954], ["B", "8h", 0, 0.1647, 0.4529], ["B", "16j", 0.1602, 0.0473, 0.3344], ["B", "16j", 0.2469, 0.0813, 0.536]], "relaxed_in": "PBE0", "starting_structure": "a calculated one from the Materials Project", "before_relaxation": {"space_group": "Imma", "cell": {"a": 5.837, "b": 10.263, "c": 8.427}, "sites": [["Na", "4e", 0, 0.25, 0.1617], ["B", "4e", 0, 0.25, 0.7557], ["B", "8h", 0, 0.1026, 0.6514], ["B", "8h", 0, 0.1452, 0.8965], ["B", "8h", 0, 0.1648, 0.4522], ["B", "16j", 0.1605, 0.0471, 0.3343], ["B", "16j", 0.2473, 0.0815, 0.5357]]}}, "values": {"volume_Å3_per_atom": 7.82, "density_g_per_cm3": 2.46, "formation_energy_eV_per_atom": -0.053, "band_gap_eV": 1.21, "least_direct_gap_eV": 1.23, "magnetic_order": "none"}, "notes_on_the_results": {"notes": ["Relaxed NaB₁₅: space group Imma, 32 atoms in the primitive cell, 7.82 Å³ per atom, 2.46 g/cm³", "Neighbours: Na has 16 B at 2.48 to 2.87 Å [4 more B at 3.19 Å]. B1 has 4 B (2 at 1.60 and 2 at 1.75 Å). B2 has 7 B (3 at 1.75, 3 at 1.79 and 1 at 2.09 Å). B3 has 5 B (3 at 1.60 to 1.71 and 2 at 2.09 to 2.15 Å) and 1 Na at 2.48 Å. B4 has 6 B at 1.75 to 1.82 Å and 1 Na at 2.60 Å. B5 has 6 B at 1.76 to 1.87 Å and 2 Na at 2.70 and 2.87 Å. B6 has 6 B at 1.71 to 1.81 Å and 1 Na at 2.81 Å. The shortest Na–Na distance is 3.27 Å.", "Formation energy: −0.053 eV per atom, from bcc Na (space group Im-3m) and α-rhombohedral B (space group R-3m).", "Magnetism: no moments.", "r²SCAN had relaxed the crystal to 7.89 Å³ per atom.", "Band gap (PBE0): 1.21 eV, indirect, from a point near k = (0, 0.97, 0.08) to a point near k = (0.06, 1, 0.02). At their nearest, the two edges' k-points lie 0.08 Å⁻¹ apart. The least direct gap is 1.23 eV, at a point near k = (0.02, 1, 0.08). Here k is in the reciprocal axes of the conventional cell. On this structure r²SCAN has no gap. PBE0 is meant for wide gaps. In our tests, those that it put under 5 eV were 0.5 eV too wide on average, though ZnO's and AgCl's were a little too narrow."], "on_the_method": {"caveats": ["Here k is in the reciprocal axes of the conventional cell. On this structure r²SCAN has no gap. PBE0 is meant for wide gaps. In our tests, those that it put under 5 eV were 0.5 eV too wide on average, though ZnO's and AgCl's were a little too narrow."]}}, "run_times": {"this_calculation": ["The learned potential PET-MAD, first guess at the structure, which DFT may not use (32 atoms): 14 s on 4 vCPUs (Intel Xeon).", "r²SCAN single point, 4 runs (32 atoms, 45 k-points): from 5 s (light settings) to 11 s (spin-polarised) on 4 vCPUs, summing to 35 s.", "r²SCAN single point, 3 runs (32 atoms): from 5 s (192 k-points) to 24 s (360 k-points) on 16 vCPUs, summing to 43 s.", "r²SCAN relaxation (32 atoms, 75 k-points, 8 steps): 5 s on 16 vCPUs (AMD EPYC).", "PBE0 relaxation (32 atoms, 45 k-points, 7 steps): 3.5 min on 16 vCPUs (Intel Xeon).", "r²SCAN single point with band energies, 4 runs (32 atoms, 192 k-points): from 10 s (bands at 19 k-points) to 49 s (bands at 515 k-points) on 16 vCPUs, summing to 85 s.", "PBE0 single point (32 atoms, 75 k-points): 18 s on 16 vCPUs (AMD EPYC).", "PBE0 single point with band energies (32 atoms, 75 k-points, bands at 3 k-points): 36 s on 16 vCPUs (Intel Xeon).", "Together these used 1.8 vCPU-hours."]}}